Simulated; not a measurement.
{"formula": "Rb3CrCl6", "space_group": "R-3c", "property": "phonon spectrum", "method": {"name": "harmonic phonons by finite displacements in r²SCAN+U+rVV10", "program": "The DFT code for the forces and phonopy 4.13 for the interpolation, with our own scripts for the force constants and sums", "known_error": "In our tests of r²SCAN on magnetic insulators, mostly with a U, the highest optical frequency at Γ, without any longitudinal shift, was typically 1% from the measured one and at worst 35% (17 crystals), and the entropy, which lacks the spins' part, up to 22% too low (4)."}, "notes": ["The force constants are from frozen waves at 4 distinct wavevectors, on a superlattice that is at least 16 Å across.", "The LO–TO splitting is from Born charges and ε∞ found by perturbation theory with PBEsol+U, on the crystal as relaxed in PBEsol+U, with a U of 2.8 eV on Cr, so the longitudinal modes and the highest frequency are less sure than the rest.", "The optical frequencies at Γ are without the shift of the longitudinal modes.", "The sums over the modes are given whether or not the crystal survives to each temperature, and leave out anharmonicity, thermal expansion and the spins' part.", "An instability between the calculated wavevectors could be missed, as could a weak one to a uniform strain.", "The Debye temperature is that of a Debye spectrum with the same mean frequency, and can lie far from the usual one, which rests on the sound waves.", "The dispersion's lines are in the reciprocal axes of the conventional cell, and run from Γ up to the wave that doubles the primitive cell. A point with * is interpolated, which is least sure for the lowest branches, and can make a real mode imaginary. At ζ = 0 the longitudinal modes have their shift for that direction.", "Wavevectors q are in the reciprocal axes of the conventional cell.", "The remaining notes are on the crystal's structure and ground state.", "In our tests on five chlorides and bromides, the gap in r²SCAN with a U was up to 1.5 eV too narrow.", "r²SCAN+U+rVV10 can choose the wrong magnetic order, or give one to a crystal that really has none."], "caution": "The crystal's structure or ground state is in some doubt; see the notes after the results.", "structure": {"cell": {"a": 12.003, "c": 14.737}, "sites": [["Rb", "18e", 0.3579, 0, 0.25], ["Cr", "6b", 0, 0, 0], ["Cl", "36f", 0.0166, 0.1683, 0.4059]], "relaxed_in": "r²SCAN+U+rVV10 (U = 1 eV on Cr)", "starting_structure": "a guess, made by putting other elements into another crystal's structure, and relaxing or resizing it with learned potentials"}, "values": {"has_imaginary_modes": false, "highest_frequency_cm-1": 332, "optical_frequencies_at_gamma_cm-1": [48, 48, 53, 57, 60, 60, 63, 69, 69, 70, 75, 75, 80, 80, 82, 89, 93, 93, 94, 94, 102, 106, 108, 108, 108, 114, 114, 137, 137, 141, 145, 145, 146, 172, 173, 174, 174, 179, 179, 185, 191, 191, 191, 193, 193, 225, 225, 233, 233, 281, 283, 300, 301, 301, 312, 312, 313], "highest_longitudinal_frequency_at_gamma_cm-1": 332, "frequencies_at_zone_boundary_cm-1": {"q = (1/2, 0, 1/2)": [29, 29, 42, 42, 51, 51, 54, 54, 63, 63, 67, 67, 72, 72, 74, 74, 75, 75, 91, 91, 95, 95, 99, 99, 108, 108, 111, 111, 119, 119, 141, 141, 141, 141, 143, 143, 172, 172, 176, 176, 176, 176, 188, 188, 192, 192, 193, 193, 227, 227, 229, 229, 283, 283, 307, 307, 307, 307, 325, 325], "q = (0, 1/2, 1)": [29, 32, 34, 47, 47, 54, 54, 58, 60, 64, 65, 67, 69, 74, 77, 79, 85, 86, 90, 91, 94, 94, 100, 102, 106, 106, 108, 109, 110, 111, 139, 141, 141, 142, 143, 146, 171, 174, 176, 177, 177, 178, 188, 188, 191, 192, 192, 194, 221, 227, 230, 233, 283, 283, 302, 304, 307, 312, 326, 331], "q = (0, 0, 3/2)": [44, 44, 44, 44, 55, 55, 60, 60, 60, 60, 66, 66, 70, 70, 70, 70, 77, 77, 97, 97, 97, 97, 97, 97, 108, 108, 108, 108, 108, 108, 141, 141, 141, 141, 143, 143, 172, 172, 176, 176, 176, 176, 189, 189, 192, 192, 192, 192, 225, 225, 225, 225, 283, 283, 316, 316, 317, 317, 317, 317]}, "dispersion_cm-1": {"(ζ, 0, 0)": {"ζ = 0": [0, 0, 0, 48, 48, 53, 57, 60, 60, 63, 69, 69, 70, 75, 75, 80, 80, 82, 89, 93, 93, 94, 96, 102, 106, 108, 108, 108, 114, 135, 137, 138, 141, 145, 145, 146, 172, 173, 174, 174, 179, 179, 185, 191, 191, 191, 193, 193, 225, 225, 233, 233, 281, 283, 300, 301, 308, 312, 313, 332], "ζ = 3/4*": [29, 33, 47, 47, 50, 52, 54, 55, 60, 64, 67, 69, 71, 71, 73, 74, 77, 84, 86, 94, 96, 97, 97, 101, 106, 108, 110, 112, 112, 113, 140, 140, 141, 142, 143, 145, 171, 174, 176, 176, 176, 177, 188, 189, 192, 192, 192, 193, 223, 225, 228, 231, 283, 283, 304, 309, 312, 313, 322, 327], "ζ = 3/2": [29, 32, 34, 47, 47, 54, 54, 58, 60, 64, 65, 67, 69, 74, 77, 79, 85, 86, 90, 91, 94, 94, 100, 102, 106, 106, 108, 109, 110, 111, 139, 141, 141, 142, 143, 146, 171, 174, 176, 177, 177, 178, 188, 188, 191, 192, 192, 194, 221, 227, 230, 233, 283, 283, 302, 304, 307, 312, 326, 331]}, "(ζ, ζ, 0)": {"ζ = 0": [0, 0, 0, 48, 48, 53, 57, 60, 60, 63, 69, 69, 70, 75, 75, 80, 80, 82, 89, 93, 93, 94, 96, 102, 106, 108, 108, 108, 114, 135, 137, 138, 141, 145, 145, 146, 172, 173, 174, 174, 179, 179, 185, 191, 191, 191, 193, 193, 225, 225, 233, 233, 281, 283, 300, 301, 308, 312, 313, 332], "ζ = 1/3*": [27, 36, 36, 39, 50, 53, 59, 59, 62, 63, 66, 66, 68, 71, 74, 74, 78, 86, 88, 90, 95, 97, 97, 99, 106, 108, 110, 111, 114, 118, 140, 141, 141, 141, 144, 144, 171, 173, 175, 176, 177, 178, 188, 188, 191, 192, 193, 193, 223, 228, 229, 231, 282, 283, 304, 306, 306, 310, 323, 331], "ζ = 1/2": [29, 32, 34, 47, 47, 54, 54, 58, 60, 64, 65, 67, 69, 74, 77, 79, 85, 86, 90, 91, 94, 94, 100, 102, 106, 106, 108, 109, 110, 111, 139, 141, 141, 142, 143, 146, 171, 174, 176, 177, 177, 178, 188, 188, 191, 192, 192, 194, 221, 227, 230, 233, 283, 283, 302, 304, 307, 312, 326, 331]}, "(0, 0, ζ)": {"ζ = 0": [0, 0, 0, 48, 48, 53, 57, 60, 60, 63, 69, 69, 71, 75, 75, 80, 80, 82, 89, 93, 93, 94, 94, 102, 106, 108, 108, 114, 114, 125, 137, 137, 141, 145, 145, 146, 172, 173, 174, 174, 179, 179, 185, 191, 191, 191, 193, 193, 225, 225, 233, 233, 281, 283, 301, 301, 312, 312, 313, 326], "ζ = 3/4*": [27, 27, 37, 46, 46, 50, 56, 56, 59, 67, 67, 72, 73, 74, 74, 76, 76, 80, 90, 94, 94, 97, 97, 103, 105, 105, 107, 114, 114, 118, 139, 139, 142, 143, 143, 145, 171, 174, 175, 175, 177, 177, 187, 190, 191, 191, 192, 192, 224, 224, 230, 230, 282, 283, 305, 305, 311, 319, 319, 324], "ζ = 3/2": [44, 44, 44, 44, 55, 55, 60, 60, 60, 60, 66, 66, 70, 70, 70, 70, 77, 77, 97, 97, 97, 97, 97, 97, 108, 108, 108, 108, 108, 108, 141, 141, 141, 141, 143, 143, 172, 172, 176, 176, 176, 176, 189, 189, 192, 192, 192, 192, 225, 225, 225, 225, 283, 283, 316, 316, 317, 317, 317, 317]}}, "density_of_states": {"bin_width_cm-1": 20, "percent_of_modes": [0, 4, 9, 14, 11, 11, 3, 8, 10, 10, 0, 7, 0, 0, 3, 7, 3]}, "mean_frequency_cm-1": 145, "mean_frequency_by_element_cm-1": {"Rb": 76, "Cr": 242, "Cl": 163}, "debye_temperature_of_the_mean_frequency_K": 278, "widest_gap_cm-1": 48, "branch_groups": [{"branches": 36, "range_cm-1": [0, 146], "kinetic_energy_percent": {"Rb": 49, "Cl": 47}}, {"branches": 6, "range_cm-1": [171, 179], "kinetic_energy_percent": {"Cl": 96}}, {"branches": 6, "range_cm-1": [185, 194], "kinetic_energy_percent": {"Cl": 87, "Cr": 11}}, {"branches": 4, "range_cm-1": [221, 233], "kinetic_energy_percent": {"Cl": 99}}, {"branches": 2, "range_cm-1": [281, 283], "kinetic_energy_percent": {"Cl": 100}}, {"branches": 6, "range_cm-1": [300, 332], "kinetic_energy_percent": {"Cr": 64, "Cl": 35}}], "zero_point_energy_meV_per_atom": 27.0, "vibrational_free_energy_meV_per_atom": {"50 K": 26, "100 K": 20, "200 K": -4, "298 K": -39, "600 K": -191, "1000 K": -451}, "vibrational_entropy_J_per_K_mol_atoms": {"50 K": 6.3, "100 K": 15.8, "200 K": 29.8, "298 K": 39.0, "600 K": 55.9, "1000 K": 68.6}, "isochoric_heat_capacity_J_per_K_mol_atoms": {"50 K": 10.0, "100 K": 17.4, "200 K": 22.3, "298 K": 23.7, "600 K": 24.6, "1000 K": 24.8}, "isochoric_specific_heat_at_298_K_J_per_g_K": 0.454, "mean_on_site_force_constant_N_per_m": {"Rb": 34, "Cr": 211, "Cl": 66}, "rms_displacement_along_one_axis_at_298_K_Å": {"Rb": 0.161, "Cr": 0.121, "Cl": 0.151}, "rms_displacement_along_one_axis_at_0_K_Å": {"Rb": 0.055, "Cr": 0.046, "Cl": 0.062}, "rms_displacement_by_axis_at_298_K_Å": {"Rb": {"c": 0.177, "perpendicular to c": 0.153}, "Cr": {"c": 0.134, "perpendicular to c": 0.115}, "Cl": {"c": 0.163, "perpendicular to c": 0.145}}}, "ground_state": {"method": "r²SCAN+U+rVV10", "program": "dft", "energy_above_hull_meV_per_atom": 9, "magnetic_order": "ferromagnetic", "kind_of_order_is_decided_in_this_method": false}, "notes_on_the_results": {"notes": ["The zone's boundary is listed only where a wave doubles the cell. The softest mode there has 56% of its kinetic energy on Rb and 36% on Cl. Rb moves furthest.", "The forces are those of its calculated ferromagnetic order at 0 K.", "The remaining notes are on the crystal's structure and ground state.", "An estimate puts this formula's other structure higher. It rests on a stored DFT result in the DFT code's r²SCAN+U, shifted by a fit to the scale of the DFT code's r²SCAN+U+rVV10. Only the shift depends on a structure that a learned potential relaxed.", "The magnetic order is undecided, since the lowest states are too close to rank with confidence. The spins lie 7.4 Å or more apart and hardly couple, so they would be paramagnetic at all but the lowest temperatures.", "The gap depends on the order: in r²SCAN+U+rVV10 and on the same k-points, another state, with opposed spins and no net moment, has a gap that is 0.09 eV wider."]}, "run_times": {"this_property": ["r²SCAN+U+rVV10 single point, 50 runs (spin-polarised): from 19 s (20 atoms, 32 k-points) to 2.5 min (40 atoms, 16 k-points) on 16 vCPUs, summing to 61 min.", "PBEsol+U single point (20 atoms, 3×3×3 k-mesh, spin-polarised): 26 s on 4 vCPUs (Intel Xeon).", "PBEsol+U single point (20 atoms, 80 k-points, spin-polarised): 17 s on 16 vCPUs (Intel Xeon).", "PBEsol+U relaxation (20 atoms, 3×3×3 k-mesh, spin-polarised, 6 steps): 26 s on 16 vCPUs (Intel Xeon).", "PBEsol+U single point with band energies, 2 runs (20 atoms, 80 k-points, spin-polarised): 18 s (bands at 10 k-points) and 47 s (bands at 27 k-points) on 16 vCPUs (Intel Xeon).", "PBEsol+U DFPT permittivity and Born charges with their ground state (20 atoms, 32 k-points, further k-points of its own for the field's response, spin-polarised): 1.8 min on 16 vCPUs (Intel Xeon).", "phonopy, phonon spectrum and thermal properties from given force constants (20 atoms): 4 s on 4 vCPUs (Intel Xeon).", "phonopy, phonon density of states from given force constants (20 atoms): 2 s on 4 vCPUs (Intel Xeon).", "phonopy, phonon dispersion from given force constants (20 atoms): 2 s on 4 vCPUs (Intel Xeon).", "Together these used 17 vCPU-hours."]}}